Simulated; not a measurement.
{"formula": "NaCuNpTe3", "space_group": "Cmcm", "property": "refractive index and optical absorption", "method": {"name": "r²SCAN+rVV10 by independent particles, moved to HSE06's gap, without excitons, local fields, phonons or spin–orbit coupling", "program": "dft", "known_error": "We have no test on magnets, and in our tests on 54 other crystals with direct gaps over 1.2 eV, it missed the refractive index measured below the gap by 3% on average."}, "notes": ["Spin–orbit coupling, which is left out, splits a partly filled f shell, and may change the gap and this spectrum markedly.", "The onsets share the error of HSE06's gap. We have no test on such magnets, and in our tests on four magnetic dioxides of actinides HSE06 missed the measured gap by 0.3 eV on average.", "The remaining notes are on the crystal's structure and ground state.", "A partly filled 5f shell has several states in r²SCAN, and a calculation can end in one that is up to 0.1 eV per atom above the lowest, with another gap and another ranking of the magnetic orders.", "The ground state's moments on neptunium are the spins alone, without the orbital moments that spin–orbit coupling brings. The real moments on neptunium, and their order, may be quite different, or they may vanish.", "With moments on an open 5f shell, the gap in r²SCAN+rVV10 was typically one to two thirds of HSE06's in our tests, both without spin–orbit coupling, which may narrow them.", "r²SCAN+rVV10 can choose the wrong magnetic order, or give one to a crystal that really has none."], "caution": "The crystal's structure or ground state is in some doubt; see the notes after the results.", "structure": {"cell": {"a": 4.266, "b": 14.368, "c": 11.312}, "sites": [["Na", "4c", 0, 0.2418, 0.25], ["Cu", "4c", 0, 0.527, 0.25], ["Np", "4a", 0, 0, 0], ["Te", "4c", 0, 0.9186, 0.25], ["Te", "8f", 0, 0.3597, 0.5709]], "relaxed_in": "r²SCAN+rVV10", "starting_structure": "a calculated one from the Alexandria database"}, "values": {"refractive_index_at_long_wavelengths": 3.08, "electronic_permittivity": 9.48, "refractive_index_at_589_nm": 3.13, "refractive_index_at_589_nm_by_polarisation": {"along a": 3.45, "along b": 2.97, "along c": 3.01}, "birefringence_at_long_wavelengths": 0.355, "birefringence_at_589_nm": 0.483, "abbe_number": null, "onset_of_direct_absorption_at_1_per_μm_eV": 1.43, "onset_above_band_gap_eV": 0.3, "onset_of_direct_absorption_at_10_per_μm_eV": 1.61, "direct_absorption_at_589_nm_per_μm": 26, "efficiency_of_an_ideal_solar_cell_0.5_μm_thick_by_direct_absorption_percent": 25.1}, "ground_state": {"method": "r²SCAN+rVV10", "program": "dft", "energy_above_hull_meV_per_atom": 26, "magnetic_order": "antiferromagnetic"}, "notes_on_the_results": {"notes": ["Every transition is moved up by 0.62 eV, which makes the least direct gap 1.25 eV, as in HSE06. The band gap in HSE06 is 1.13 eV, and without phonons nothing is absorbed between the two.", "The transition across r²SCAN+rVV10's least direct gap is forbidden or nearly so: its Kane energy 2|p|²/m is under 0.01 eV. The first transition at that point whose mean Kane energy is 1 eV or more lies 1.61 eV higher.", "The polarisations' onsets lie close together: their spread, from where one reaches 1 per μm to where all do, is 0.07 eV.", "Up to 8 eV, the mean ε₂, smoothed by 0.1 eV, has peaks of 8.0 at 2.0 eV, 7.8 at 3.3 eV, 8.3 at 3.9 eV and 8.3 at 6.4 eV.", "Light of 589 nm lies above the direct gap, so the index there is the real part of a complex one, which we haven't tested and which can change fast with the wavelength. The mean index doesn't rise from 656 nm to 486, where it is 3.63 and 3.02, so it has no Abbe number.", "Sunlight (AM1.5G) offers 43.3 mA/cm² above the band gap of 1.13 eV, of which a film 500 nm thick on a mirror, with no reflection at its front, absorbs 32.8 by direct transitions. With only the radiative loss of a perfect absorber with that gap, a film's efficiency would be 25.1%.", "In a magnet one shift for all transitions is crude, and those within an ion's own shell, which colour many such crystals, are missing. Its magnetic order, with its orbitals, has less symmetry than the given structure, and so adds to any difference between polarisations. Domains, or warmth, would average that part out. With Np, spin–orbit coupling could lower the edge by anything from almost nothing to about 1.2 eV, and no value from this spectrum is corrected for that. If p, d or f levels of Np and Te form a band edge, spin–orbit coupling mixes them, which can brighten a weak or forbidden transition, though not one that parity forbids. r²SCAN+rVV10 misplaces the f levels of Np, so the transitions from or to them are unreliable.", "The remaining notes are on the crystal's structure and ground state.", "The ground state's band edges weren't searched for again with spin–orbit coupling, so its gap with that may be too wide."]}, "run_times": {"this_property": ["HSE06 single point with band energies (24 atoms, 12 k-points, bands at 7 k-points, spin-polarised): 20 min on 32 vCPUs (AMD EPYC).", "PBEsol+U single point, with its SCF unconverged, 2 runs (24 atoms, 6 k-points, spin-polarised): 4.5 to 13 min each on 4 vCPUs.", "PBEsol+U single point (24 atoms, 6 k-points, spin-polarised): 3.5 min on 16 vCPUs (Intel Xeon).", "PBEsol+U single point (24 atoms, 6 k-points, spin-polarised): 45 s on 4 vCPUs (Intel Xeon).", "PBEsol+U search for the lowest filling of the orbitals (24 atoms, 6 k-points, spin-polarised, light settings): 8.1 min on 4 vCPUs (Intel Xeon).", "HSE06 single point with band energies, with its SCF unconverged, 2 runs (24 atoms, 12 k-points, bands at 8 k-points, spin-polarised): 7.4 to 14 min each on 32 vCPUs (Intel Xeon).", "r²SCAN+rVV10 single point with independent-particle optics, 2 runs (24 atoms, 96 k-points, spin-polarised): 24 min (1 k-point for the optics, 86 empty bands) and 60 min (170 empty bands, k·p interpolation between the k-points) on 16 vCPUs.", "Together these used 47 vCPU-hours."]}}